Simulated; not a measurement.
{"formula": "Mg3Se2S", "space_group": "Cc", "property": "point defect", "of": {"defect": "interstitial Se"}, "method": {"name": "r²SCAN+rVV10 supercell at one k-point, searched from several starting structures in PBEsol, corrected for its size, and set against HSE06's band edges", "program": "VASP 6.6.1, with our DFT code for the band edges and the permittivity, and pydefect 0.10.1 for the correction", "known_error": "This sort of defect wasn't checked systematically, but donors' levels deeper than 0.1 eV were 0.4 eV from measured ones on average, and anion vacancies' 0.6 eV; formation energies were 0.5 eV off for Schottky and Frenkel pairs, nearly all in halides, and a like calculation of neutral oxygen vacancies was 0.8 eV off."}, "notes": ["Charges from +4 to −2 were calculated, in a supercell of 48 atoms whose images lie 10.9 Å apart. There, at one mean-value k-point, away from Γ, VASP relaxed 32 defect structures with PBEsol, and then, with r²SCAN+rVV10, the best at each charge that the defect held. A relaxation stops, often at its first step in the second functional, once it is predicted to gain under 4 meV more in the first or 8 meV in the second, and that gain is counted. One that runs out of steps may have up to 50 meV left. The size correction (after Kumagai and Oba) uses a static permittivity of 6.5.", "The remaining notes are on the crystal's structure and ground state.", "The gap in r²SCAN+rVV10 is typically 20 to 30% too narrow, by our tests."], "caution": "Some of these results are doubtful; see the notes after them.", "structure": {"cell": {"a": 7.143, "b": 12.379, "c": 7.138, "beta": 109.4}, "sites": [["Mg", "4a", 0, 0.0774, 0], ["Mg", "4a", 0.0032, 0.2436, 0.5133], ["Mg", "4a", 0.0176, 0.4162, 0.0138], ["Se", "4a", 0.3811, 0.0839, 0.1337], ["Se", "4a", 0.3824, 0.2525, 0.6336], ["S", "4a", 0.3818, 0.4186, 0.1342]], "relaxed_in": "r²SCAN+rVV10", "starting_structure": "a calculated one from the Alexandria database"}, "values": {"host_band_gap_eV": 3.85, "stable_charges": [2, 0, -2], "further_charges_may_be_stable": true, "transition_levels": [{"charges": "+2/0", "above_valence_band_eV": 0.87, "below_conduction_band_eV": 2.98}, {"charges": "0/-2", "above_valence_band_eV": 3.4, "below_conduction_band_eV": 0.45}], "formation_energy_with_fermi_level_at_valence_band_top_eV": {"+3": 0.35, "+2": 0.0, "+1": 0.97, "0": 1.75, "-2": 8.56}, "formation_energy_with_fermi_level_in_mid_gap_eV": 1.75, "growth_for_these_energies": {"favours_the_defect": "most", "chemical_potentials_from_elements_at_0_K_eV": {"Se": -0.07}, "in_equilibrium_with": ["the phases into which the crystal would decompose, in its place", "solid MgSe from the Materials Project", "solid MgSe₂ from the Materials Project"]}, "opposite_growth": {"chemical_potentials_from_elements_at_0_K_eV": {"Se": -2.95}, "in_equilibrium_with": ["the phases into which the crystal would decompose, in its place", "elemental Mg", "solid MgSe from the Materials Project"], "adds_to_formation_energy_eV": 2.88}, "capture_of_a_carrier": {"charge_before": 2, "captures": "electron", "zero_phonon_line_eV": 2.89, "relaxation_energy_eV": 1.28, "mean_phonon_energy_meV": null, "huang_rhys_factor": null, "classical_barrier_to_nonradiative_capture_eV": null, "emission_peak_if_radiative_eV": 1.61, "emission_width_at_300_K_eV": 0.62}}, "ground_state": {"method": "r²SCAN+rVV10", "program": "our DFT code", "energy_above_hull_meV_per_atom": 39, "magnetic_order": "none"}, "notes_on_the_results": {"notes": ["Aligned by the mean electrostatic potential, HSE06's valence-band top lies 0.36 eV below r²SCAN+rVV10's, and its conduction-band bottom 0.03 eV above r²SCAN+rVV10's, whose gap is 3.46 eV with the supercell's settings. Unless it is said below, a deep level stays put while those edges move, so its depth changes by that edge's shift.", "The level (+2/0) takes more than one electron at once, but there the charge +1 lies 0.09 eV higher, so near that a negative U isn't shown. The level (0/−2) takes more than one electron at once, but there the charge −1 lies 0.03 eV higher with its hole self-trapped (and its self-interaction taken out), so near that a negative U isn't shown.", "At a charge of −2, it has 4 Mg at 2.42 Å. At a charge of 0, it has 1 Se at 2.38 Å and 3 Mg at 2.48 to 2.81 Å, and one Se atom has moved 1.2 Å away from it. At a charge of +2, it has 3 Se at 2.45 to 2.92 Å and 1 Mg at 2.92 Å, and one Mg atom has moved 2.3 Å away from it.", "These energies put the crystal 39 meV per atom above its competing phases of other formulas, so it is taken as level with them, which narrows the chemical potentials' range or fixes them. From its element at 0 K, whatever else that would form, it costs 0.07 eV less.", "At a charge of +2 the defect can capture an electron from the conduction-band bottom, which frees 2.89 eV. The atoms then rearrange, by 15.3 amu^½ Å in mass-weighted distance, and give 1.28 eV to phonons, so the emission peaks at 1.61 eV. Of that relaxation, 0.11 eV is the correction for the cell's size, mostly for the ions' polarisation beyond it. The motion and its forces are only those within the cell. An atom moves by 1.5 Å or more, so that distance is too long if a like site lies nearer. By the forces that set off that motion, the phonons' mean energy is 19 meV, and so the Huang–Rhys factor is 68. That makes the band 0.37 eV wide at half its height in the cold, and 0.62 eV at 300 K. The two states' parabolas cross 0.50 eV up, which is the classical barrier to capture without light. Any error in HSE06's gap passes into these energies. This capture is at the level (+2/+1), 0.96 eV above the valence-band top and 2.89 eV below the conduction-band bottom. That isn't among the levels above, since the state at a charge of +1 misses being stable by 0.09 eV where it comes nearest. In that state, with one unpaired electron and 56% of the atoms' spin on one Se, it has 1 Se at 2.33 Å and 1 Mg at 2.53 Å, and one Mg atom has moved 0.9 Å away from it. One pair of parabolas doesn't describe so long a move, so the phonons' energy, the Huang–Rhys factor and the barrier can't be trusted. In our tests in GaN, this method's emission peaks were 0.15 to 0.9 eV too low.", "With the Fermi level at the valence-band top, the formation energy is 1.75 eV at a charge of +4 and 5.18 eV at −1. By these runs those charges are never stable, and in a larger cell the defect may not keep +4.", "The size correction reaches 2.6 eV, so the energy at a charge of +3 is less sure. Each charge's spin was chosen at a k-point that splits degenerate levels, and in PBEsol unless another came close there, so a higher one may be the true one. Only its likeliest places were calculated, so a lower one may have been missed. At a charge of +2 it has pushed one Mg so far that it may have taken that atom's site, and left that atom as the interstitial. The two may then cost less apart. Only the nearest neighbours are listed, so longer bonds may be left out. HSE06 often makes so wide a gap too narrow, by a few tenths of an eV or, in the widest, by over 2 eV, so levels may lie further from one edge or both than is given, and one just inside the true gap may be missed. The edges' error also passes into the formation energies of charged states, and of those with a shallow or localised carrier."]}, "run_times": {"this_property": ["Our DFT code, r²SCAN single point (12 atoms, 36 k-points): 11 s on 4 vCPUs (Intel Xeon Platinum 8488C).", "Our DFT code, r²SCAN single point (12 atoms, 135 k-points): 3 s on one H100 GPU.", "Our DFT code, r²SCAN single point with band energies, 3 runs (12 atoms): from 11 s (36 k-points, bands at 13 k-points) to 34 s (36 k-points, bands at 78 k-points) on 4 vCPUs, summing to 62 s.", "Our DFT code, HSE06 single point with band energies (12 atoms, 3×3×3 k-mesh, bands at 3 k-points): 65 s on 16 vCPUs (AMD EPYC).", "Our DFT code, r²SCAN DFPT Γ-point phonons, permittivity and Born charges with their ground state (12 atoms, 36 k-points, further k-points of its own for the field's response): 52 s on 16 vCPUs (AMD EPYC).", "pydefect, finite-size charge corrections, 41 runs: 1 to 4 s each on 4 vCPUs, summing to 95 s.", "Its runs, timed or not, include those on the perfect crystal, and any on an element, but not those behind its hull of competing phases."]}}